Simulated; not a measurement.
{"formula": "K5AgO2S", "space_group": "P4/mmm", "property": "electric field gradients and quadrupole couplings", "method": {"name": "r²SCAN+rVV10", "program": "dft", "known_error": "In our tests on 74 crystals, 83 quadrupole couplings of various elements lay typically 10% from the measured ones, and within 25% four times in five, though small ones can be far off."}, "notes": ["The gradients are for atoms at rest. Vzz is the tensor's principal value of largest size. A coupling is the size of eQVzz/h, for the isotope's tabulated quadrupole moment Q (Stone, IAEA, INDC(NDS)-0833, 2021). A site's number counts its element's sites in the structure's order.", "The remaining notes are on the crystal's structure and ground state.", "r²SCAN+rVV10 puts Cu's and Ag's filled d levels too high, so such a compound's gap is typically 0.6 to 1.1 eV too narrow, and can close."], "structure": {"cell": {"a": 5.166, "c": 9.114}, "sites": [["K", "1a", 0, 0, 0], ["K", "4i", 0, 0.5, 0.2394], ["Ag", "1b", 0, 0, 0.5], ["O", "2g", 0, 0, 0.2803], ["S", "1c", 0.5, 0.5, 0]], "relaxed_in": "r²SCAN+rVV10", "starting_structure": "a calculated one from the Open Quantum Materials Database"}, "values": {"sites": {"K1": {"Vzz_1e21_V_per_m2": -5.87, "asymmetry": 0.0, "Vzz_axis": "along c (towards a neighbouring O)", "isotope": "39K", "quadrupole_coupling_size_MHz": 8.56, "highest_NQR_line_MHz": 4.28}, "K2": {"Vzz_1e21_V_per_m2": -5.97, "asymmetry": 0.0, "Vzz_axis": "at right angles to c (towards a neighbouring O)", "isotope": "39K", "quadrupole_coupling_size_MHz": 8.7, "highest_NQR_line_MHz": 4.35}, "Ag": {"Vzz_1e21_V_per_m2": -26.1, "asymmetry": 0.0}, "O": {"Vzz_1e21_V_per_m2": 8.73, "asymmetry": 0.0, "isotope": "17O", "quadrupole_coupling_size_MHz": 5.4, "highest_NQR_line_MHz": 1.62}, "S": {"Vzz_1e21_V_per_m2": -0.22, "asymmetry": 0.0, "isotope": "33S", "quadrupole_coupling_size_MHz": 0.375, "highest_NQR_line_MHz": 0.187}}}, "ground_state": {"method": "r²SCAN+rVV10", "program": "dft", "energy_above_hull_meV_per_atom": 33, "magnetic_order": "none"}, "run_times": {"this_property": ["r²SCAN+rVV10 single point with electric field gradients (9 atoms, 150 k-points): 18 s on 4 vCPUs (Intel Xeon)."]}}